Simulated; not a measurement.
{"formula": "Fe3TiSb2(PO4)6", "space_group": "P1", "property": "refractive index and optical absorption", "method": {"name": "r²SCAN+U by independent particles, moved to HSE06's gap, without excitons, local fields, phonons or spin–orbit coupling", "program": "dft", "known_error": "We have no test on magnets, and in our tests on 54 other crystals with direct gaps over 1.2 eV, it missed the refractive index measured below the gap by 3% on average."}, "notes": ["In a magnet one shift for all transitions is crude, and those within an ion's own shell, which colour many such crystals, are missing. If p, d or f levels of Sb form a band edge, spin–orbit coupling mixes them, which can brighten a weak or forbidden transition, though not one that parity forbids, and can shrink the spread between polarisations.", "HSE06 can hold up moments and open a false gap in a compound that is really a metal, as many with one d electron or a mixed valence are.", "The onsets share the error of HSE06's gap. In our tests on 44 magnetic insulators of 3d metals, HSE06 missed the measured gap, mostly an edge of absorption, by 0.7 eV on average, and was usually too wide.", "Coordinates of k are in the reciprocal axes of the conventional cell.", "The remaining notes are on the crystal's structure and ground state.", "In our tests on oxides, the gap in r²SCAN with a U missed measured ones by 0.5 eV on average, and was about as often too wide as too narrow.", "r²SCAN+U can choose the wrong magnetic order, or give one to a crystal that really has none.", "With a U, an order of the d orbitals can distort a crystal far more than it really does."], "caution": "Some of these results are doubtful; see the notes after them.", "values": {"refractive_index_at_long_wavelengths": 1.91, "electronic_permittivity": 3.65, "refractive_index_at_589_nm": 1.92, "refractive_index_at_589_nm_by_polarisation": {"at 25° from b": 1.91, "at 52° from a": 1.92, "at 15° from c": 1.94}, "birefringence_at_long_wavelengths": 0.138, "birefringence_at_589_nm": 0.028, "abbe_number": null, "onset_of_direct_absorption_at_1_per_μm_eV": 1.02, "onset_above_band_gap_eV": 0.01, "onset_of_direct_absorption_at_10_per_μm_eV": 3.65, "direct_absorption_at_589_nm_per_μm": 0.095, "efficiency_of_an_ideal_solar_cell_0.5_μm_thick_by_direct_absorption_percent": 5.9}, "structure": {"cell": {"a": 8.606, "b": 8.608, "c": 8.895, "alpha": 61.13, "beta": 61.55, "gamma": 60.01}, "sites": [["Fe", "1a", 0, 0, 0], ["Fe", "1a", 0.1929, 0.198, 0.4129], ["Fe", "1a", 0.7012, 0.7011, 0.8985], ["Ti", "1a", 0.4992, 0.5012, 0.4983], ["Sb", "1a", 0.3283, 0.3375, 0.9988], ["Sb", "1a", 0.8405, 0.8423, 0.4776], ["P", "1a", 0.104, 0.4032, 0.6872], ["P", "1a", 0.3211, 0.8962, 0.1817], ["P", "1a", 0.4036, 0.8091, 0.6832], ["P", "1a", 0.598, 0.32, 0.1882], ["P", "1a", 0.8081, 0.1045, 0.6872], ["P", "1a", 0.8918, 0.6, 0.1887], ["O", "1a", 0.0795, 0.2456, 0.8619], ["O", "1a", 0.091, 0.4326, 0.193], ["O", "1a", 0.1386, 0.3677, 0.5196], ["O", "1a", 0.141, 0.8995, 0.1885], ["O", "1a", 0.2486, 0.8189, 0.8577], ["O", "1a", 0.26, 0.4652, 0.6557], ["O", "1a", 0.2831, 0.095, 0.188], ["O", "1a", 0.3672, 0.9762, 0.5146], ["O", "1a", 0.3779, 0.7476, 0.3489], ["O", "1a", 0.4311, 0.2871, 0.1882], ["O", "1a", 0.4637, 0.6223, 0.6537], ["O", "1a", 0.4828, 0.8787, 0.0076], ["O", "1a", 0.5195, 0.3764, 0.3556], ["O", "1a", 0.5887, 0.8067, 0.6848], ["O", "1a", 0.6204, 0.2624, 0.6606], ["O", "1a", 0.6339, 0.4811, 0.0137], ["O", "1a", 0.7452, 0.5204, 0.3502], ["O", "1a", 0.7646, 0.1368, 0.2012], ["O", "1a", 0.8033, 0.9214, 0.6905], ["O", "1a", 0.8244, 0.0744, 0.8606], ["O", "1a", 0.8771, 0.6374, 0.0095], ["O", "1a", 0.8927, 0.766, 0.2052], ["O", "1a", 0.919, 0.5866, 0.6904], ["O", "1a", 0.9729, 0.1413, 0.5179]], "relaxed_in": "r²SCAN+U (U = 2.5 eV on Fe and 1.4 eV on Ti)", "starting_structure": "a calculated one from the Materials Project"}, "ground_state": {"method": "r²SCAN+U", "program": "dft", "energy_above_hull_meV_per_atom": 52, "magnetic_order": "ferrimagnetic"}, "notes_on_the_results": {"notes": ["Every transition is moved up by 0.51 eV, which makes the least direct gap 1.02 eV, as in HSE06. That is also its band gap, to within 0.02 eV.", "The transition across r²SCAN+U's least direct gap, at the zone-boundary point k = (0, 0, 0.5), is weak: its Kane energy 2|p|²/m is 0.01 eV, as a mean over polarisations. No transition at that point up to 3.0 eV higher has a mean Kane energy of 1 eV.", "Some polarisation reaches 1 per μm at 1.02 eV, but from 1.92 to 2.58 eV none does, and only at 2.83 eV do they all. The first polarisation lies nearly perpendicular to the ab plane and the last at 10° from a, 81° apart. In between, the strongest absorption falls back to 0.00 per μm, at 1.38 eV.", "Up to 8 eV, the mean ε₂, smoothed by 0.1 eV, has 5 peaks, of which the lowest in energy and the most prominent are 0.24 at 3.1 eV, 3.9 at 4.8 eV, 2.4 at 5.8 eV and 2.2 at 6.8 eV.", "Light of 589 nm lies above the direct gap, so the index there is the real part of a complex one, which we haven't tested and which can change fast with the wavelength. The mean index rises by 0.0924 from 656 to 486 nm, for an Abbe number of 10.0, which doesn't count, since the crystal absorbs at or near those wavelengths.", "Sunlight (AM1.5G) offers 47.6 mA/cm² above the band gap of 1.01 eV, of which a film 500 nm thick on a mirror, with no reflection at its front, absorbs 9.4. With only the radiative loss of a perfect absorber with that gap, a film's efficiency would be 5.9%.", "A weaker band lies below the main absorption, and the onset at 1 per μm may be either's.", "The remaining notes are on the crystal's structure and ground state.", "The crystal's relaxation began in space group R3 with 36 atoms in the primitive cell, and didn't keep that symmetry."]}, "run_times": {"this_property": ["HSE06 single point with band energies, 2 runs (36 atoms, 3×3×3 k-mesh, bands at 8 k-points, spin-polarised): 2.6 to 5.3 min each on 32 vCPUs (AMD EPYC).", "PBEsol+U single point, 2 runs (36 atoms, 8 k-points, spin-polarised): 43 s each on 4 vCPUs (AMD EPYC).", "PBEsol+U search for the lowest filling of the orbitals (36 atoms, 8 k-points, spin-polarised, light settings): 4.1 min on 4 vCPUs (AMD EPYC).", "r²SCAN+U single point with independent-particle optics (36 atoms, 108 k-points, 258 bands, k·p interpolation between the k-points, spin-polarised): 5.8 min on 16 vCPUs (AMD EPYC).", "r²SCAN+U single point with independent-particle optics (36 atoms, 108 k-points, 1 k-point for the optics, 66 empty bands, spin-polarised): 8.4 min on 16 vCPUs (AMD EPYC).", "Together these used 8.4 vCPU-hours."]}}